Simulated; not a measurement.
{"formula": "La2Rh3AgSb4", "space_group": "P-4m2", "property": "optical response and colour of a metal", "method": {"name": "r²SCAN", "program": "dft", "known_error": "In our tests on 21 metals, its reflectance near 633 nm missed the measured one by 4 percentage points in the median, but by 19 to 28 in copper, TiN and AuAl₂, and in an earlier test by 38 in VN."}, "notes": ["The spectrum is that of independent particles, without local fields or spin–orbit coupling. The free electrons' damping isn't calculated, but taken as 0.1 eV. The transitions between bands are smeared by 0.1 eV, and their lifetimes, which would smooth peaks and dips, are left out.", "A reflectance is a flat surface's at normal incidence, and the colour is that of its mirror reflection in daylight. They and ε are means over polarisations. The film is free-standing and has that mean ε, and the sunlight is AM1.5G. The sphere is far smaller than the wavelength, and a value for a range is a mean over photon energy.", "r²SCAN misplaces the f levels of La, so the transitions from or to them are unreliable.", "The lowest plasmon is taken as the first energy at which ε₁ rises through zero with an ε₂ under 2, or under 5 if that zero is sharp. The strongest peak of energy loss can lie far higher. Over 8 eV ε₁ often grazes zero, so the plasmon can be many eV wide, and another zero could have counted. Its energy hasn't been tested against measurement."], "values": {"unscreened_plasma_energy_of_free_electrons_eV": 3.79, "least_unscreened_plasma_energy_over_polarisations_eV": 2.39, "polarisation_of_plasmon_and_onset": "across c", "lowest_plasmon_eV": 14.68, "interband_onset_eV": null, "reflectance_percent": {"450 nm": 41, "550 nm": 44, "633 nm": 41, "650 nm": 41}, "permittivity_at_633_nm": {"ε1": 3.8, "ε2": 12}, "interband_ε2": {"0.5 eV": 44, "0.75 eV": 29, "1 eV": 27, "1.25 eV": 19, "1.5 eV": 14, "2 eV": 12, "3 eV": 11, "5 eV": 7.8}, "colour_CIELAB": {"L*": 71, "a*": -3, "b*": 2, "C*": 4}, "sunlight_absorbed_by_an_opaque_piece_percent": 49, "daylight_through_a_10_nm_film_percent": 33, "width_of_hyperbolic_range_eV": 0.0, "absorption_of_a_small_sphere_in_water_um2_per_um3": {"400 to 700 nm": 17, "700 to 1350 nm": 8.6}, "mean_interband_ε2_from_800_to_2500_nm": 25}, "structure": {"cell": {"a": 4.617, "c": 10.539}, "sites": [["La", "2g", 0, 0.5, 0.2506], ["Rh", "1a", 0, 0, 0], ["Rh", "2g", 0, 0.5, 0.6154], ["Ag", "1b", 0.5, 0.5, 0], ["Sb", "1c", 0.5, 0.5, 0.5], ["Sb", "1d", 0, 0, 0.5], ["Sb", "2g", 0, 0.5, 0.8615]], "relaxed_in": "r²SCAN", "starting_structure": "a calculated one from the Alexandria database"}, "ground_state": {"method": "r²SCAN", "program": "dft", "energy_above_hull_meV_per_atom": 37, "magnetic_order": "none"}, "notes_on_the_results": {"notes": ["The free electrons' plasma energy is 3.79 eV (4.3 across c and 2.4 along c). The plasmon is given for light polarised across c, where the crystal conducts best. That polarisation's ε₁ first rises through zero at 1.69 eV, but with an ε₂ of 11 that is too damped to count as a plasmon. The lowest zero that is sharp, or has little loss, is the plasmon at 14.68 eV.", "For light polarised across c, the ε₂ of the transitions between bands is already over 1 at 0.3 eV, the lowest energy that is looked at, so no onset is given. A clear window, in which it stays under 1 just above the plasmon, is looked for only where the plasmon lies under 5 eV.", "The absorption of a small sphere of it in water has no strong, clear peak between 0.5 and 5 eV, but rises to 49 μm² per μm³ by 5 eV. The sphere's plasmon needs ε₁ near −3.5 and a small ε₂.", "From 5.71 eV to 6.45 eV, ε₁ is negative for one polarisation and positive for another, and that is the widest of several such stretches. But to count as hyperbolic it has to be larger in size than ε₂ in both, and no such range is 0.05 eV wide. Within that stretch it comes nearest at 6.28 eV, where ε is −1.0 + 8.2i across c and 0.80 + 6.9i along c."]}, "run_times": {"this_property": ["r²SCAN single point with independent-particle optics (10 atoms, 256 k-points, 128-point k-mesh for the optics, 181 bands, k·p interpolation between the k-points): 3.1 min on 4 vCPUs (AMD EPYC)."]}}